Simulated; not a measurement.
{"material": "amorphous Co₆₅Nb₂₀Hf₁₀Si₅", "nominal_atomic_percent": {"Co": 65.0, "Hf": 10.0, "Nb": 20.0, "Si": 5.0}, "how_its_cells_were_made": "The learned potential PET-OMat-S 1.0 cooled 4 melts of about 100 atoms (starting temperature 2200 to 2500 K) at 25 to 28 K/ps, with its pressure corrected to DFT's, to 45% of their starting temperature, and then to 300 K in a few ps. VASP, in r²SCAN at one k-point, with collinear spin from a ferromagnetic start, then relaxed each glass's atoms and volume at 0 K. So fast a quench leaves more disorder than a real glass has, and the composition may really crystallise or unmix.", "cell": "Number 1 of 4. One cell's values scatter about the glass's.", "atoms_in_the_cell": {"Co": 64, "Hf": 10, "Nb": 20, "Si": 5}, "structure": {"method": "A learned potential's quench, relaxed in r²SCAN by VASP.", "cubic_cell_side_angstrom": 10.932, "positions_angstrom": {"Co": [[1.68, 4.55, 3.69], [7.39, 1.13, 7.28], [7.21, 1.96, 3.03], [2.18, 10.28, 6.66], [10.36, 6.97, 9.32], [2.63, 7.85, 6.32], [2.6, 6.93, 3.99], [3.01, 8.76, 8.67], [9.14, 10.45, 7.43], [4.73, 7.56, 4.97], [9.1, 3.26, 10.41], [4.87, 3.58, 5.83], [10.35, 7.79, 0.74], [4.6, 7.29, 7.41], [9.4, 8.51, 5.54], [3.95, 10.28, 2.4], [5.88, 5.82, 5.82], [4.56, 5.54, 0.88], [2.38, 5.82, 1.84], [1.15, 8.43, 10.17], [0.97, 8.79, 4.75], [5.49, 9.82, 4.35], [7.49, 10.21, 5.88], [8.89, 7.91, 7.85], [10.66, 10.53, 5.77], [5.34, 2.38, 7.87], [10.84, 5.85, 2.27], [7.19, 3.58, 6.79], [4.44, 6.0, 9.46], [6.71, 8.14, 6.39], [9.58, 5.53, 10.92], [8.6, 5.21, 8.64], [0.48, 10.42, 0.93], [7.47, 10.03, 10.72], [3.63, 0.19, 9.03], [3.01, 9.55, 0.28], [1.87, 10.64, 2.99], [3.63, 0.53, 4.74], [3.09, 3.46, 1.82], [6.94, 1.97, 0.47], [3.35, 4.06, 8.12], [0.94, 6.14, 0.0], [8.09, 10.67, 3.8], [1.95, 2.51, 9.16], [2.61, 4.59, 10.48], [10.83, 1.5, 10.39], [1.31, 1.15, 5.25], [9.19, 2.67, 7.83], [8.82, 9.24, 1.57], [8.19, 7.59, 10.17], [1.44, 10.57, 9.34], [7.23, 9.44, 8.42], [8.54, 6.7, 1.65], [6.68, 6.86, 8.41], [6.73, 7.96, 1.09], [8.6, 1.05, 9.49], [6.51, 5.9, 2.57], [10.26, 3.83, 3.74], [4.73, 0.45, 0.36], [8.87, 5.77, 3.89], [9.97, 7.86, 3.23], [10.7, 6.0, 7.23], [9.41, 4.18, 6.01], [5.86, 3.75, 1.72]], "Hf": [[2.4, 1.22, 0.43], [4.79, 9.9, 6.94], [4.53, 7.85, 2.25], [0.84, 3.5, 6.08], [7.37, 8.02, 3.8], [9.83, 9.79, 9.87], [6.45, 10.44, 1.97], [0.53, 3.69, 0.95], [9.15, 1.75, 5.08], [8.48, 4.0, 1.85]], "Nb": [[6.07, 0.61, 9.35], [0.09, 4.09, 8.95], [5.93, 1.35, 5.21], [0.91, 1.99, 3.11], [1.48, 8.23, 2.1], [5.31, 8.56, 10.1], [3.17, 5.36, 5.98], [9.16, 1.11, 1.39], [4.69, 3.14, 10.34], [6.81, 5.38, 10.61], [8.24, 6.18, 6.23], [3.17, 1.73, 7.01], [0.43, 8.67, 7.42], [7.07, 4.01, 4.39], [10.41, 10.28, 3.32], [4.34, 4.95, 3.49], [4.68, 1.79, 2.5], [2.0, 6.3, 8.42], [0.28, 6.35, 4.91], [0.21, 1.02, 7.77]], "Si": [[5.55, 4.78, 7.89], [3.04, 7.2, 10.87], [3.15, 9.25, 4.44], [7.19, 3.08, 9.19], [3.11, 2.81, 4.52]]}}, "density": {"method": "The volume that VASP's r²SCAN gave after the learned potential's quench.", "known_error": "Against 31 measured amorphous metals it was 3% high on average, and its root-mean-square error in a change was 9%.", "g_per_cm3": 9.6}}